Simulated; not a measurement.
{"formula": "AgIn2SbTe2", "space_group": "Cmc2_1", "property": "band gap under pressure", "method": {"name": "r²SCAN+rVV10, from cells of slightly less and more volume with the shape and atoms relaxed, at 0 K", "program": "dft", "known_error": "In our tests of r²SCAN on nine mostly stiff crystals without moments, the gap's dE/d ln V was on average 1.0 eV from the measured one and its dE/dP 7 meV per GPa, though a soft crystal's error per GPa can be many times that."}, "notes": ["The slopes leave out spin–orbit coupling, which can change them.", "The remaining notes are on the crystal's structure and ground state.", "r²SCAN+rVV10 puts Cu's and Ag's filled d levels too high, so such a compound's gap is typically 0.6 to 1.1 eV too narrow, and can close."], "structure": {"cell": {"a": 13.727, "b": 7.895, "c": 7.571}, "sites": [["Ag", "4a", 0, 0.1789, 0], ["In", "8b", 0.154, 0.3202, 0.4859], ["Sb", "4a", 0, 0.1376, 0.3532], ["Te", "8b", 0.168, 0.3369, 0.8666]], "relaxed_in": "r²SCAN+rVV10", "starting_structure": "a calculated one from the Alexandria database"}, "values": {"gap_slope_with_pressure_meV_per_GPa": 34.9, "gap_slope_with_log_volume_eV": -1.39, "least_direct_gap_slope_with_log_volume_eV": -1.35, "hydrostatic_bulk_modulus_GPa": 40.0}, "ground_state": {"method": "r²SCAN+rVV10", "program": "dft", "energy_above_hull_meV_per_atom": 85, "band_gap_eV": 0.24, "band_gap_with_spin_orbit_eV": 0.16, "magnetic_order": "none"}, "notes_on_the_results": {"notes": ["With 1% less and more volume (steps of 0.01 in ln V), and the shape and atoms relaxed, the pressure changes by +0.41 and −0.39 GPa, which is a bulk modulus of 40.0 GPa. Each 1% of volume changes a by 0.34%, b by 0.34% and c by 0.31%.", "The r²SCAN+rVV10 gap changes by +15 meV when squeezed and by −13 meV when stretched, so dE/d ln V is −1.39 eV and dE/dP is 34.9 meV per GPa.", "The least direct gap changes by +14 meV when squeezed and by −13 meV when stretched, so its dE/d ln V is −1.35 eV and its dE/dP is 33.8 meV per GPa."]}, "run_times": {"this_property": ["r²SCAN+rVV10 relaxation in a fixed cell, 6 runs (12 atoms, 96 k-points): from 12 s (1 step) to 39 s (5 steps) on 16 vCPUs (AMD EPYC), summing to 2.6 min.", "r²SCAN+rVV10 single point with band energies, 3 runs (12 atoms, 72 k-points, bands at 77 k-points): 19 to 24 s each on 16 vCPUs (AMD EPYC), summing to 64 s.", "Together these used 58 vCPU-minutes."]}}